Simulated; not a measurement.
{"formula": "Cs2UO2Cl4", "space_group": "C2/m", "property": "electronic permittivity and Born charges", "method": {"name": "HSE06 perturbation theory, with the ions held, on the structure from r²SCAN+rVV10", "program": "dft", "known_error": "In our tests of HSE06 on 19 crystals without moments, the electronic permittivity was typically 2% from the measured one, and at worst 35% too low, but no tested crystal had Pa or a heavier actinide."}, "notes": ["The indices and the reflectance, at normal incidence, hold well below the gap and above the vibrations, and the polarisability is by Clausius and Mossotti's relation. A single permittivity is a mean over directions, and the single index and the reflectance follow from the mean electronic permittivity. The principal indices are listed lowest first, and the birefringence is their spread.", "Tensors have x along a and y in the plane of a and b, and a Born tensor is that of the atom at its site's listed position, with a row for each direction of the field.", "The structure's stability wasn't tested in HSE06.", "The values leave out spin–orbit coupling.", "The remaining notes are on the crystal's structure and ground state.", "Where empty 5f levels set the gap, that in r²SCAN+rVV10 can be far narrower than a hybrid functional's, and we haven't tested it against measurement.", "With spin–orbit coupling a gap in r²SCAN+rVV10 is usually too narrow, so it needn't be nearer the real one than the gap without."], "structure": {"cell": {"a": 11.818, "b": 7.581, "c": 5.805, "beta": 101.41}, "sites": [["Cs", "4i", 0.3331, 0, 0.6756], ["U", "2a", 0, 0, 0], ["O", "4i", 0.1206, 0, 0.2394], ["Cl", "8j", 0.1009, 0.2543, 0.7945]], "relaxed_in": "r²SCAN+rVV10", "starting_structure": "a measured one from the Crystallography Open Database"}, "values": {"electronic_permittivity": 2.77, "refractive_index": 1.66, "principal_refractive_indices": [1.61, 1.684, 1.697], "birefringence": 0.088, "reflectance_below_the_gap": 0.062, "electronic_polarisability_Å3_per_formula_unit": 22.6, "electronic_permittivity_tensor": [[2.74, 0, -0.12], [0, 2.88, 0], [-0.12, 0, 2.68]], "born_charges_e": [{"site": "Cs", "mean": 1.38, "tensor": [[1.43, 0, -0.01], [0, 1.3, 0], [0, 0, 1.41]]}, {"site": "U", "mean": 4.31, "tensor": [[4.29, 0, 0.31], [0, 4.4, 0], [0.23, 0, 4.26]]}, {"site": "O", "mean": -1.25, "tensor": [[-1.39, 0, -0.93], [0, -0.66, 0], [-0.91, 0, -1.7]]}, {"site": "Cl", "mean": -1.14, "tensor": [[-1.09, -0.39, 0.39], [-0.44, -1.42, 0.39], [0.39, 0.37, -0.92]]}]}, "measured": ["Measured: refractive index 1.608 (at 589 nm, least principal value).", "Measured: refractive index 1.687 (at 589 nm, greatest principal value)."], "ground_state": {"method": "r²SCAN+rVV10", "program": "dft", "energy_above_hull_meV_per_atom": 0, "magnetic_order": "none"}, "run_times": {"this_property": ["HSE06 single point (9 atoms, 24 k-points): 37 s on 16 vCPUs (AMD EPYC).", "HSE06 DFPT permittivity and Born charges with their ground state (9 atoms, 24 k-points, 64-point k-mesh for the field's response in a reduced basis, 288-point k-mesh for the sum of the electric susceptibility, 2×2×2 k-mesh for the exact exchange in that response): 28 min on 32 vCPUs (AMD EPYC).", "Together these used 15 vCPU-hours."]}}